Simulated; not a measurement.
{"formula": "Fe3(PO4)2(OH)2", "space_group": "P2_1/c", "property": "magnetic ordering temperature, exchange couplings and magnons", "method": {"name": "r²SCAN+U (U = 2.5 eV on Fe) fit to collinear orders' energies, with a classical Monte Carlo", "program": "The DFT code and UppASD 6.0.2", "known_error": "On oxides and fluorides with a U it was mostly too low, and came within a quarter of the measured ordering temperature for 7 of 9 in our first test but only 1 of 11 in a second, where it gave 0.1 to 2 times the measured one, and it was far too high for a ferromagnetic iodide."}, "notes": ["The couplings are from the energies of collinear orders, with the relaxed crystal held. 24 runs were made, in cells of up to 68 atoms. The k-meshes have 18 to 36 points.", "The magnons are from linear spin-wave theory without anisotropy.", "The Curie–Weiss temperature is much rougher than an ordering temperature, and can have the wrong sign where couplings compete.", "A coupling's neighbours are the number of such pairs that an atom of its first site has, on average.", "With a U the couplings and magnons may still be too strong. Classical spins order too low, which can hide that in the temperature.", "An element's sites are numbered as they come in the structure.", "The remaining notes are on the crystal's structure and ground state.", "In our tests on oxides, the gap in r²SCAN with a U missed measured ones by 0.5 eV on average, and was about as often too wide as too narrow.", "r²SCAN+U can choose the wrong magnetic order, or give one to a crystal that really has none."], "structure": {"cell": {"a": 7.226, "b": 7.6, "c": 7.52, "beta": 119.88}, "sites": [["Fe", "2a", 0, 0, 0], ["Fe", "4e", 0.2675, 0.2312, 0.4907], ["H", "4e", 0.3943, 0.0633, 0.2966], ["P", "4e", 0.2467, 0.6091, 0.2417], ["O", "4e", 0.0518, 0.7258, 0.1053], ["O", "4e", 0.1804, 0.0185, 0.8606], ["O", "4e", 0.2641, 0.1348, 0.2377], ["O", "4e", 0.3179, 0.5008, 0.1145], ["O", "4e", 0.4301, 0.7264, 0.3885]], "relaxed_in": "r²SCAN+U (U = 2.5 eV on Fe)", "starting_structure": "a measured one from the Crystallography Open Database"}, "values": {"neel_temperature_K": 138, "mean_field_temperature_K": 239, "curie_weiss_temperature_K": -115, "model_keeps_the_order": true, "magnon_bandwidth_meV": 37, "fastest_magnon_speed_km_per_s": 9.2, "slowest_magnon_speed_km_per_s": 4.6, "mean_spins_with_what_they_induce_μB": {"Fe1": 4.0, "Fe2": 5.0}, "chief_couplings": [{"pair": "Fe1–Fe2", "distance_Å": 2.84, "neighbours": 2, "spins": "parallel", "J_meV": 16.1}, {"pair": "Fe1–Fe2", "distance_Å": 3.65, "neighbours": 2, "spins": "opposed", "J_meV": -11.0}, {"pair": "Fe1–Fe2", "distance_Å": 5.37, "neighbours": 2, "spins": "opposed", "J_meV": -0.8}, {"pair": "Fe1–Fe2", "distance_Å": 5.64, "neighbours": 2, "spins": "parallel", "J_meV": -0.23}, {"pair": "Fe1–Fe2", "distance_Å": 5.9, "neighbours": 2, "spins": "parallel", "J_meV": -0.08}, {"pair": "Fe1–Fe2", "distance_Å": 6.66, "neighbours": 2, "spins": "opposed", "J_meV": -1.2}, {"pair": "Fe2–Fe2", "distance_Å": 3.77, "neighbours": 2, "spins": "opposed", "J_meV": -16.3}, {"pair": "Fe2–Fe2", "distance_Å": 4.82, "neighbours": 1, "spins": "parallel", "J_meV": -0.29}, {"pair": "Fe2–Fe2", "distance_Å": 5.25, "neighbours": 1, "spins": "parallel", "J_meV": -2.0}, {"pair": "Fe2–Fe2", "distance_Å": 5.28, "neighbours": 1, "spins": "parallel", "J_meV": -2.8}, {"pair": "Fe2–Fe2", "distance_Å": 5.28, "neighbours": 2, "spins": "opposed", "J_meV": -1.4}, {"pair": "Fe2–Fe2", "distance_Å": 5.34, "neighbours": 2, "spins": "opposed", "J_meV": 0.44}, {"pair": "Fe2–Fe2", "distance_Å": 5.67, "neighbours": 1, "spins": "parallel", "J_meV": 0.7}, {"pair": "Fe2–Fe2", "distance_Å": 6.27, "neighbours": 2, "spins": "opposed", "J_meV": -2.4}]}, "ground_state": {"method": "r²SCAN+U", "program": "dft", "energy_above_hull_meV_per_atom": 0, "magnetic_order": "antiferromagnetic"}, "notes_on_the_results": {"notes": ["They are fitted to E = −Σ J e·e over pairs of unit vectors, so a positive J favours parallel spins. There are 16 couplings, out to 6.7 Å, which take in those of longer bonds. Of the couplings, 2 are too small to tell from none, and taken as none. The fit misses the energies by 0.06 meV per spin, where those energies span 47 meV per spin.", "All of one atom's couplings add up to: Fe1 +57.7, Fe2 +63.6 meV. In such a sum each counts as positive where it favours this order. In the model, parallel spins lie 44 meV per spin above this order, with the structure held.", "In the model this order is stable against every small turn, so no spiral, canting or other order lies lower.", "With the same couplings, quantum spins that all had one S would have mean-field and Curie–Weiss temperatures (S + 1)/S times as large as these classical ones. But the model's moments differ in size, and if the real spins do too, no such factor holds."]}, "run_times": {"this_property": ["r²SCAN+U single point, 24 runs (spin-polarised): from 13 s (34 atoms, 36 k-points) to 66 s (68 atoms, 18 k-points) on 16 vCPUs (AMD EPYC), summing to 13 min.", "UppASD, classical Heisenberg Monte Carlo temperature scan with the model's ground state and spin waves (6 spins and 48 couplings per cell, supercells of some thousands of spins): 28 s on 16 vCPUs (AMD EPYC).", "Together these used 3.6 vCPU-hours."]}}